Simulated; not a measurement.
{"formula": "Na2RuO3", "space_group": "C2/c", "property": "relaxed structure and formation energy", "method": {"name": "r²SCAN", "program": "dft", "known_error": "On oxides and halides in our tests, it missed measured formation enthalpies by 0.07 eV per atom and volumes by 1% on average. Its competing phases and elements may have used any of our builds. Put on one zero, their energies agreed within 0.13 meV per atom in nine of ten, but about one magnetic run in fifty ended in another state."}, "notes": ["The hull is built from a list of measured and predicted phases of these elements, in the same method. Most of those were relaxed by a learned potential and then loosely by DFT, which in a few left the potential's cell as it was.", "In our tests the cohesive energies of 22 transition metals missed by 0.4 eV per atom on average, and a compound carries its elements' errors in proportion.", "A label such as Na1 counts that element's sites, in the structure's order.", "The formation energy is relative to bcc Na, hcp Ru and O₂ molecules.", "Its gap is called direct or indirect in the zone of the magnetic cell, which is twice as large as the crystal's primitive cell and folds its bands.", "The calculation leaves out spin–orbit coupling, which is strong on Ru, and can change or remove the moments, and with them the order and any gap.", "r²SCAN can choose the wrong magnetic order, or give one to a crystal that really has none."], "caution": "Some of these results are doubtful; see the notes after them.", "values": {"formation_energy_eV_per_atom": -1.533, "energy_above_hull_meV_per_atom": 0, "cohesive_energy_eV_per_atom": 4.36, "band_gap_eV": 0.69, "gap_is_direct": true, "least_direct_gap_eV": 0.69, "density_g_per_cm3": 4.86, "volume_Å3_per_atom": 11.11, "magnetic_order": "antiferromagnetic", "kind_of_order_is_decided_in_this_method": true, "net_moment_μB_per_formula_unit": 0.0, "dimensions_of_bonding": 3, "is_polar": false, "nearest_neighbours_Å": {"Ru–O": 2.0, "Na–O": 2.25}, "neighbours": {"Na1 and Na3": "6 O at 2.25 to 2.48 Å [NaO₆ octahedron, angles 76 to 103°]", "Na2": "6 O (4 at 2.26 and 2 at 2.27 Å) [NaO₆ octahedron, angles 81 to 99°]", "Ru1 and Ru2": "6 O at 2.00 to 2.07 Å [RuO₆ octahedron, angles 79 to 94°]", "O1, O2 and O3": "2 Ru at 2.00 to 2.07 Å and 4 Na at 2.25 to 2.48 Å"}, "shortest_distances_of_other_pairs_Å": {"Na–Na": 2.98, "Na–Ru": 3.09, "Ru–Ru": 3.12}, "lowest_mixture_of_other_formulas": [{"formula": "Na3RuO4", "space_group": "C2/m", "share_of_atoms": 0.889, "formation_energy_eV_per_atom": -1.598, "structure_is_from": "the Materials Project"}, {"formula": "RuO2", "space_group": "P4_2/mnm", "share_of_atoms": 0.083, "formation_energy_eV_per_atom": -1.193, "structure_is_from": "the Materials Project"}, {"formula": "Ru", "share_of_atoms": 0.028}], "energy_above_that_mixture_meV_per_atom": -13}, "measured": ["Measured at an unlisted temperature: a = 5.414 Å, b = 9.366 Å, c = 10.848 Å and β = 99.64° (Mogare et al., Zeitschrift für anorganische und allgemeine Chemie 630, 547, 2004; COD 1532912). The relaxed volume is 1.7% smaller. In the measured cell, the relaxed fractional coordinates put the farthest atom 0.32 Å from its measured place. One Na atom's nearest Na in the measured crystal lies at 2.57 Å, and in the relaxed one those two lie 3.17 Å apart. One Ru atom's 6 nearest O in the measured crystal lie at a mean of 1.97 Å, and in the relaxed one the same atoms lie at a mean of 2.03 Å. Either the calculation or the measurement may be at fault, since published coordinates are often much less sure than the cell.", "Measurements find no magnetic order, down to 1.5 K, by neutron diffraction, on a powder (Veiga et al., arXiv:2009.07105, 2020).", "The measured voltage against the metal of its Na atoms is about 2.5 V, from Na₂RuO₃ to NaRuO₃, by charging at constant current, on a powder (Mortemard de Boisse et al., Nature Communications, 2016).", "Measured: volume 11.30 Å³/atom (diffraction)."], "structure": {"cell": {"a": 5.424, "b": 9.311, "c": 10.711, "beta": 99.79}, "sites": [["Na", "4c", 0.25, 0.25, 0], ["Na", "4e", 0, 0.5854, 0.25], ["Na", "8f", 0.2386, 0.4201, 0.5012], ["Ru", "4e", 0, 0.2525, 0.25], ["Ru", "4e", 0, 0.9173, 0.25], ["O", "8f", 0.0979, 0.0852, 0.1473], ["O", "8f", 0.1438, 0.4004, 0.146], ["O", "8f", 0.1446, 0.2295, 0.6466]], "relaxed_in": "r²SCAN", "before_relaxation": {"source": "a measured one from the Crystallography Open Database", "space_group": "C2/c", "cell": {"a": 5.414, "b": 9.366, "c": 10.848, "beta": 99.64}, "sites": [["Na", "4c", 0.25, 0.25, 0], ["Na", "4e", 0, 0.59, 0.25], ["Na", "8f", 0.242, 0.387, 0.507], ["Ru", "4e", 0, 0.247, 0.25], ["Ru", "4e", 0, 0.919, 0.25], ["O", "8f", 0.106, 0.099, 0.153], ["O", "8f", 0.134, 0.397, 0.153], ["O", "8f", 0.144, 0.23, 0.649]]}}, "notes_on_the_results": {"notes": ["DFT reaches this structure both by itself and after a learned potential has taken the relaxation's first steps. No distortion of lower symmetry was looked for, except any that an order of spins or orbitals brings, so the crystal may be unstable against one.", "Through their 6 O, Na1 and Na3 each share edges with 8 Na and 4 Ru, and corners with 2 Na (Na–O–Na 165 to 166°) and 4 Ru. Through its 6 O, Na2 shares edges with 6 Na and 6 Ru, and corners with 6 Na (Na–O–Na 165 to 166°). Through its 6 O, each Ru shares edges with 9 Na and 3 Ru, and corners with 6 Na.", "Another structure of this formula, one from the Materials Project in space group C2/m, is level with the crystal, and has nearly the same volume.", "The relaxed crystal is itself among the listed phases, one from the Materials Project, and the Materials Project or the COD lists a sample in its space group.", "In its magnetic order, a distortion strains the crystal by up to 0.8% and shifts atoms by up to 0.05 Å, which is averaged out in the structure that is given. Before that averaging, Ru2 has 6 O at 1.98 to 2.10 Å; Ru1 has 6 O at 1.97 to 2.09 Å.", "Without a U, the gap in r²SCAN of a compound with moments on an open d shell can be several times too narrow."]}, "run_times": {"relaxation_and_ground_state": ["The learned potential PET-MAD, first guess at the structure, which DFT may not use (24 atoms): 11 s on 4 vCPUs (AMD EPYC).", "r²SCAN single point, 34 runs: from 6 s (24 atoms, 108 k-points, light settings) to 57 s (24 atoms, 384 k-points, spin-polarised) on 16 vCPUs (AMD EPYC), summing to 16 min.", "r²SCAN relaxation, 6 runs (spin-polarised): from 28 s (24 atoms, 60 k-points, 9 steps) to 75 s (48 atoms, 36 k-points, 7 steps) on 16 vCPUs (AMD EPYC), summing to 5.5 min.", "r²SCAN single point with band energies, 2 runs (48 atoms, 72 k-points, spin-polarised): 81 s (bands at 38 k-points) and 2.1 min (bands at 142 k-points) on 16 vCPUs (AMD EPYC).", "Together these used 6.8 vCPU-hours."]}}